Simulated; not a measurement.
{"material": "amorphous Ta₀.₆B₀.₄O₂.₁ on GaN", "family": "amorphous insulators on GaN and silicon carbide", "design": {"channel": "GaN", "host": "Ta", "guest": "B", "share": 0.4, "nitrogen": 0}, "what": "one cell of amorphous Ta₀.₆B₀.₄O₂.₁", "formula": "Ta20B14O71", "method": "Quenched from the melt with the learned potential PET-MAD, which also gave the vibrations, and relaxed with its cell in r²SCAN (our DFT code). The gap with vibrations is from one snapshot, so its difference from the gap at rest is noisy. A gap is at Γ. It passes over one filled level for every 20 anions, and up to as many empty ones that are spread over fewer than ten atoms. The optical permittivity is from r²SCAN in VASP.", "check_against_measurements": {"summary": "Barriers for holes were compared with 18 photoemission values from three groups, mostly of simple oxides on GaN. A change of insulator within one group's values was 0.63 eV off, against 1.03 eV for predicting no change, but among the metal oxides alone it was hardly better than predicting no change. Barriers for electrons failed the same check (1.6 eV off, no better than no change), and oxynitrides, the interface's own dipole and the other properties are unchecked.", "properties": {"barrier for holes": {"bar": "missed, with an error in a change of 0.63 eV, where 0.5 was allowed and predicting no change gives 1.03", "least_change_taken_as_resolved": "0.65 eV"}}, "failed": {"barrier for electrons": "an error in a change of 1.63 eV, against a bar of 0.50 and 1.60 for predicting no change"}}, "known_limit": "Against 12 measured cases on GaN and SiC, ten of this method's conduction edges were within about 0.8 eV, as often high as low. MgO's was about 3 eV too low, and that of an oxide of Al and Ti 1.5 eV too high. So a change in the barrier for electrons between insulators was no better than predicting none.", "caveats": ["By our own rule, a cell is partly crystallised if its cations' strongest Bragg peak is over half a perfect crystal's. Glassy ones have 0.15 to 0.4 of it, and some lie between.", "The hybrid's gaps of these glasses can miss those of real films by about 2 eV either way. Silica's is 9.9 eV against a measured 8.9 (Afanas'ev and Stesmans, 2000), and MgO's barriers on GaN are 2.3 eV for holes and 0.1 for electrons, against a measured 1.2 and 2.8 (Supardan and colleagues, 2019)."], "quench_ps": 13.8, "partly_crystallised": false, "density_g_cm3": 5.345, "optical_permittivity_zz": 3.39, "gap_ev": {"r2scan": 4.111, "hse06": 5.209, "dielectric_dependent_pbe0": 6.41, "dielectric_dependent_pbe0_with_vibrations": 6.019}, "cations": {"B": {"anions_around": 3.143, "median_bond_angstrom": 1.378}, "Ta": {"anions_around": 5.55, "median_bond_angstrom": 1.93}}, "largest_force_left_ev_angstrom": 0.051, "structure_from_learned_potential": {"lattice_angstrom": [[11.581, 0.0, 0.0], [0.0, 11.581, 0.0], [0.0, 0.0, 11.581]], "sites_fractional": [["O", 0.0609, 0.8146, 0.6344], ["O", 0.2911, 0.9658, 0.6201], ["O", 0.2579, 0.5576, 0.6694], ["O", 0.9235, 0.2924, 0.2799], ["O", 0.6514, 0.2634, 0.9958], ["O", 0.8766, 0.8949, 0.4762], ["B", 0.5336, 0.4034, 0.7391], ["Ta", 0.823, 0.2324, 0.9598], ["Ta", 0.51, 0.2668, 0.9277], ["B", 0.5769, 0.6521, 0.0893], ["B", 0.2702, 0.5351, 0.4231], ["B", 0.4895, 0.0133, 0.1091], ["Ta", 0.4241, 0.6157, 0.6243], ["O", 0.3722, 0.5609, 0.4721], ["O", 0.8022, 0.0999, 0.084], ["O", 0.7622, 0.4899, 0.7077], ["Ta", 0.4878, 0.1667, 0.5069], ["O", 0.8102, 0.3437, 0.8443], ["O", 0.2393, 0.8397, 0.4694], ["Ta", 0.2398, 0.3851, 0.0421], ["O", 0.3976, 0.2873, 0.0453], ["O", 0.2436, 0.129, 0.7896], ["O", 0.4981, 0.5635, 0.0903], ["B", 0.2962, 0.8587, 0.5752], ["O", 0.5137, 0.0275, 0.615], ["O", 0.4508, 0.6343, 0.7912], ["O", 0.0397, 0.7227, 0.4047], ["O", 0.7251, 0.0216, 0.6118], ["O", 0.7443, 0.9562, 0.2838], ["O", 0.7221, 0.2798, 0.2932], ["Ta", 0.7496, 0.9569, 0.116], ["Ta", 0.7549, 0.9564, 0.8019], ["O", 0.0554, 0.0267, 0.8034], ["Ta", 0.9484, 0.7634, 0.5284], ["O", 0.3182, 0.8272, 0.248], ["O", 0.4823, 0.1296, 0.8525], ["O", 0.8789, 0.8719, 0.7415], ["O", 0.9755, 0.3743, 0.5666], ["B", 0.9131, 0.3677, 0.1875], ["O", 0.6282, 0.8763, 0.5181], ["O", 0.4634, 0.3957, 0.8369], ["O", 0.0409, 0.652, 0.1351], ["O", 0.135, 0.3512, 0.7306], ["Ta", 0.4256, 0.6342, 0.9475], ["O", 0.2326, 0.6027, 0.3307], ["O", 0.0068, 0.5782, 0.6129], ["O", 0.8694, 0.3337, 0.0859], ["B", 0.7493, 0.3641, 0.7398], ["O", 0.8397, 0.1463, 0.3994], ["O", 0.3765, 0.9222, 0.8343], ["B", 0.6055, 0.7637, 0.4863], ["O", 0.4925, 0.3364, 0.2711], ["O", 0.393, 0.1978, 0.6348], ["Ta", 0.1936, 0.7609, 0.3405], ["O", 0.7742, 0.1102, 0.8471], ["O", 0.8226, 0.6582, 0.5371], ["O", 0.8858, 0.8555, 0.1336], ["O", 0.8057, 0.3056, 0.6391], ["O", 0.7601, 0.4466, 0.4486], ["O", 0.3123, 0.5122, 0.974], ["B", 0.6231, 0.6562, 0.2935], ["O", 0.9832, 0.2011, 0.6813], ["O", 0.5056, 0.4705, 0.6504], ["O", 0.6183, 0.8991, 0.7345], ["O", 0.7542, 0.9018, 0.9525], ["O", 0.1031, 0.4678, 0.0758], ["Ta", 0.8467, 0.497, 0.5738], ["Ta", 0.1341, 0.4714, 0.6221], ["Ta", 0.6234, 0.3883, 0.3628], ["Ta", 0.0457, 0.872, 0.7886], ["O", 0.5621, 0.3121, 0.493], ["O", 0.1081, 0.8568, 0.2324], ["B", 0.9228, 0.2853, 0.6301], ["Ta", 0.0952, 0.2011, 0.8083], ["O", 0.6282, 0.3316, 0.7501], ["B", 0.617, 0.953, 0.6228], ["O", 0.5716, 0.712, 0.987], ["B", 0.0296, 0.5331, 0.1389], ["O", 0.3887, 0.9679, 0.0661], ["O", 0.9949, 0.7866, 0.9251], ["O", 0.1399, 0.9229, 0.0353], ["B", 0.8302, 0.237, 0.3238], ["O", 0.6421, 0.6891, 0.1807], ["O", 0.1949, 0.4548, 0.4695], ["Ta", 0.7527, 0.0115, 0.4383], ["O", 0.355, 0.7693, 0.6187], ["O", 0.6316, 0.7412, 0.3733], ["O", 0.2564, 0.091, 0.2127], ["O", 0.5876, 0.9531, 0.1002], ["O", 0.9815, 0.201, 0.9252], ["O", 0.6078, 0.0879, 0.4232], ["Ta", 0.2537, 0.9462, 0.1516], ["O", 0.4873, 0.1174, 0.1634], ["O", 0.599, 0.5438, 0.32], ["O", 0.9477, 0.4814, 0.2047], ["Ta", 0.0246, 0.8055, 0.0829], ["Ta", 0.3798, 0.2258, 0.2286], ["B", 0.3033, 0.8385, 0.8678], ["O", 0.1826, 0.2842, 0.9378], ["O", 0.328, 0.7636, 0.9599], ["O", 0.3791, 0.1732, 0.3879], ["O", 0.1997, 0.8231, 0.8157], ["O", 0.2548, 0.3289, 0.199], ["O", 0.559, 0.6845, 0.5586], ["Ta", 0.3761, 0.0567, 0.7342]]}, "structure_after_r2scan": {"lattice_angstrom": [[11.884, -0.19, -0.053], [-0.19, 11.144, -0.061], [-0.053, -0.061, 11.513]], "sites_fractional": [["O", 0.0698, 0.8231, 0.6336], ["O", 0.2988, 0.9713, 0.6016], ["O", 0.2506, 0.5604, 0.6657], ["O", 0.9306, 0.2941, 0.2873], ["O", 0.6525, 0.2471, 0.0025], ["O", 0.8726, 0.9036, 0.4796], ["B", 0.5425, 0.4269, 0.7542], ["Ta", 0.8242, 0.2225, 0.9684], ["Ta", 0.5231, 0.2814, 0.93], ["B", 0.5777, 0.6647, 0.073], ["B", 0.2497, 0.5191, 0.4274], ["B", 0.4895, 0.0091, 0.1031], ["Ta", 0.4139, 0.6121, 0.6102], ["O", 0.3565, 0.5292, 0.468], ["O", 0.8016, 0.0818, 0.0816], ["O", 0.7542, 0.4933, 0.7231], ["Ta", 0.4982, 0.178, 0.5098], ["O", 0.8018, 0.343, 0.8591], ["O", 0.2189, 0.8424, 0.4576], ["Ta", 0.2486, 0.3807, 0.0445], ["O", 0.4079, 0.2996, 0.0439], ["O", 0.233, 0.1273, 0.7724], ["O", 0.485, 0.5928, 0.0959], ["B", 0.2913, 0.8612, 0.5522], ["O", 0.5201, 0.0351, 0.6218], ["O", 0.4391, 0.6557, 0.7708], ["O", 0.0197, 0.7249, 0.4128], ["O", 0.7262, 0.0177, 0.614], ["O", 0.7379, 0.9486, 0.2809], ["O", 0.7331, 0.2796, 0.2922], ["Ta", 0.7421, 0.9336, 0.1107], ["Ta", 0.7617, 0.9401, 0.7929], ["O", 0.0492, 0.0172, 0.8219], ["Ta", 0.9402, 0.7747, 0.5439], ["O", 0.2937, 0.8138, 0.2405], ["O", 0.4686, 0.1494, 0.8502], ["O", 0.8847, 0.8515, 0.7288], ["O", 0.9659, 0.3695, 0.581], ["B", 0.9203, 0.3686, 0.193], ["O", 0.619, 0.8761, 0.5142], ["O", 0.5021, 0.4491, 0.8671], ["O", 0.0702, 0.6595, 0.1582], ["O", 0.1248, 0.3539, 0.7476], ["Ta", 0.4314, 0.6241, 0.9298], ["O", 0.2118, 0.5946, 0.3422], ["O", 0.9997, 0.5827, 0.6327], ["O", 0.8684, 0.3311, 0.0949], ["B", 0.7435, 0.3655, 0.756], ["O", 0.8413, 0.1474, 0.4068], ["O", 0.3757, 0.9254, 0.8235], ["B", 0.5937, 0.7623, 0.4724], ["O", 0.5102, 0.3436, 0.2677], ["O", 0.3987, 0.2105, 0.6318], ["Ta", 0.1636, 0.7551, 0.333], ["O", 0.7812, 0.0974, 0.8483], ["O", 0.8181, 0.6619, 0.5545], ["O", 0.8818, 0.8407, 0.1314], ["O", 0.7986, 0.3039, 0.6542], ["O", 0.7687, 0.4487, 0.4568], ["O", 0.3102, 0.5051, 0.9573], ["B", 0.6351, 0.6693, 0.2715], ["O", 0.9707, 0.1928, 0.6965], ["O", 0.5002, 0.4713, 0.6586], ["O", 0.6198, 0.8899, 0.7331], ["O", 0.7566, 0.8816, 0.9441], ["O", 0.119, 0.4683, 0.0849], ["Ta", 0.844, 0.4967, 0.5917], ["Ta", 0.1218, 0.4723, 0.6321], ["Ta", 0.6409, 0.3949, 0.356], ["Ta", 0.0508, 0.8577, 0.7943], ["O", 0.5725, 0.3277, 0.491], ["O", 0.0956, 0.8781, 0.2339], ["B", 0.9126, 0.2788, 0.6455], ["Ta", 0.0907, 0.196, 0.817], ["O", 0.6193, 0.3329, 0.7644], ["B", 0.6151, 0.9534, 0.6248], ["O", 0.5852, 0.6927, 0.958], ["B", 0.0504, 0.5343, 0.1497], ["O", 0.3877, 0.959, 0.0679], ["O", 0.9972, 0.7662, 0.9283], ["O", 0.1386, 0.921, 0.0305], ["B", 0.8368, 0.2386, 0.3292], ["O", 0.6496, 0.7141, 0.1587], ["O", 0.1699, 0.4428, 0.4785], ["Ta", 0.7472, 0.0097, 0.4359], ["O", 0.3526, 0.7674, 0.5832], ["O", 0.6171, 0.7503, 0.3562], ["O", 0.2676, 0.096, 0.2113], ["O", 0.5855, 0.9509, 0.0862], ["O", 0.9784, 0.2035, 0.9346], ["O", 0.6122, 0.0949, 0.425], ["Ta", 0.2516, 0.9447, 0.1489], ["O", 0.4909, 0.1172, 0.1594], ["O", 0.6439, 0.55, 0.2896], ["O", 0.9618, 0.4857, 0.2063], ["Ta", 0.023, 0.8057, 0.087], ["Ta", 0.3922, 0.2297, 0.2286], ["B", 0.3084, 0.8343, 0.8615], ["O", 0.1858, 0.2622, 0.9521], ["O", 0.3387, 0.7576, 0.9493], ["O", 0.3937, 0.179, 0.388], ["O", 0.2021, 0.818, 0.8158], ["O", 0.2743, 0.3396, 0.2046], ["O", 0.5483, 0.6725, 0.5359], ["Ta", 0.3703, 0.0653, 0.7258]]}, "run_times": ["r²SCAN and HSE06 on the channel's crystal in our DFT code (4 atoms): 11 s on 16 vCPUs (Intel Xeon).", "melt, quench and vibrations of the glass with PET-MAD, 6 runs (105 atoms): 1,685 to 2,879 s each on 4 vCPUs (AMD EPYC).", "r²SCAN relaxation of the glass in our DFT code, 6 runs (105 atoms): 260 to 585 s each on 16 vCPUs (AMD EPYC, Intel Xeon).", "levels of the glass in our DFT code, once with HSE06 and twice with dielectric-dependent PBE0, 6 runs (105 atoms): 234 to 442 s each on 16 vCPUs (AMD EPYC).", "melt and quench of the insulator on the channel with PET-MAD, 10 runs (289 atoms): 1,073 to 2,829 s each on 16 vCPUs (AMD EPYC).", "r²SCAN relaxation of the stack in our DFT code, 10 runs (379 atoms): 399 to 1,806 s each on 16 vCPUs (AMD EPYC, Intel Xeon)."]}